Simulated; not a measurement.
{"formula": "Sc3FeAl3Si2", "space_group": "P-62m", "property": "magnetic ground state among collinear orders", "method": {"name": "r²SCAN", "program": "dft", "known_error": "On metals of V to Ni other than oxides and halides in our tests, it told rightly whether a magnet has a net moment or is an antiferromagnet in 82 of 96, made strong magnets' net moments 14% too large on average, and gave moments to 13 of 22 that have no magnetic order. Its competing phases and elements may have used any of our builds. Put on one zero, their energies agreed within 0.13 meV per atom in nine of ten, but about one magnetic run in fifty ended in another state."}, "notes": ["The moments are spins alone, and a site's is that within a sphere whose radius is about 0.4 of its atom's shortest bond.", "Plain r²SCAN's moments in the antiferromagnetic metals that we tested were about right where the measured ones are large, but 1 to 2 μB too high where those are about 2 μB or less. Plain r²SCAN also gives moments, small or large, to many metals that have no magnetic order."], "values": {"magnetic_order": "antiferromagnetic", "kind_of_order_is_decided_in_this_method": true, "net_moment_μB_per_formula_unit": 0.0, "site_moments_μB": {"Sc": [0.07, -0.07], "Fe": [1.71, -1.71]}}, "structure": {"cell": {"a": 6.581, "c": 3.992}, "sites": [["Sc", "3f", 0.4143, 0, 0], ["Fe", "1a", 0, 0, 0], ["Al", "3g", 0.7647, 0, 0.5], ["Si", "2d", "1/3", "2/3", 0.5]], "relaxed_in": "r²SCAN", "starting_structure": "a calculated one from the Open Quantum Materials Database"}, "ground_state": {"method": "r²SCAN", "program": "dft", "energy_above_hull_meV_per_atom": 0}, "notes_on_the_results": {"notes": ["Spins are opposed in all of the Fe–Fe pairs at 3.99 Å. The spins form alternating (001) layers, 4.0 Å apart.", "This is the lowest state found from seven collinear starts. With the two compared states relaxed and with the full k-points, this state lies 76 meV per Fe below the state without moments."]}}